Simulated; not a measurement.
{"series": "Ga in place of Si at the dislocations of 3C-SiC", "what_changes": "the dislocation", "about": "These values are gathered from the members' own records, and the series may have further members that aren't given here. A pair of members is compared in the methods that have both. The methods disagree on it if two put it in opposite orders, each by more than any stated margin, and it's otherwise too close to tell if one is within that margin. Signs are counted likewise. A percentage is null where the mean size is within the margin. Agreement between methods doesn't show that they're right.", "quantities": [{"quantity": "the binding energy at the best place found, with the Fermi level at mid-gap unless a note says otherwise, in eV (positive for attraction)", "methods_and_checks": ["Plane-wave PAW DFT, on periodic arrays of dislocations 1 to 4 nm apart. r²SCAN relaxed the structures, and the other methods are single points. This kind of calculation missed its small check against measurements. In Si, r²SCAN binds neutral O 44% and neutral B 90% more strongly than measured, and neutral Au 53% more weakly, though measurements average over sites. A weaker check of sites, mostly against images of nitride alloys, passed with 9 of 10: in eight cases in GaN, AlN and diamond (four from one experiment) r²SCAN puts the solute on the observed side of the core, as its size alone would, and in GaN it picks the dislocation that gathers more Al, but not the one that gathers more Mg. Binding energies in other hosts, and the charge levels, are unchecked."], "members": [{"member": "90° Shockley partial (C core; double period)", "note": "Its charge is −1 at the core and −1 in the perfect crystal.", "r²SCAN": 0.53, "HSE06": 0.53, "dielectric-dependent r²SCAN hybrid": 0.55}, {"member": "90° Shockley partial (Si core; double period)", "note": "Its charge is +1 at the core and −1 in the perfect crystal.", "r²SCAN": 0.9, "HSE06": 1.15, "dielectric-dependent r²SCAN hybrid": 1.01}, {"member": "30° Shockley partial (C core)", "note": "Its charge is −1 at the core and −1 in the perfect crystal.", "r²SCAN": 0.45, "HSE06": 0.46, "dielectric-dependent r²SCAN hybrid": 0.45}, {"member": "30° Shockley partial (Si core)", "note": "Its charge is +1 at the core and −1 in the perfect crystal. Its record lists doubts.", "r²SCAN": 0.97, "HSE06": 1.23, "dielectric-dependent r²SCAN hybrid": 1.1}, {"member": "Lomer edge dislocation (C core)", "note": "Its charge is −1 at the core and −1 in the perfect crystal. Its record lists doubts.", "r²SCAN": 1.31, "HSE06": 1.34, "dielectric-dependent r²SCAN hybrid": 1.35}, {"member": "Lomer edge dislocation (Si core)", "note": "Its charge is −1 at the core and −1 in the perfect crystal. Its record lists doubts.", "r²SCAN": 0.74, "HSE06": 0.79, "dielectric-dependent r²SCAN hybrid": 0.77}, {"member": "perfect screw dislocation (glide set)", "note": "Its charge is −1 at the core and −1 in the perfect crystal.", "r²SCAN": 0.57, "HSE06": 0.58, "dielectric-dependent r²SCAN hybrid": 0.58}], "agreement": {"margin": 0.03, "all methods": {"on_each_member's_sign": {"agree": 7, "disagree": 0}, "on_each_pair's_order": {"agree": 20, "disagree": 0, "too_close_to_tell": 1}}, "HSE06 against r²SCAN": {"on_each_member's_sign": {"agree": 7, "disagree": 0}, "on_each_pair's_order": {"agree": 21, "disagree": 0}, "mean_difference": 0.0871, "mean_absolute_difference_as_percent_of_the_mean_size": 11.2, "mean_absolute_difference_in_changes_between_members_as_percent_of_their_mean_size": 34.3}, "dielectric-dependent r²SCAN hybrid against r²SCAN": {"on_each_member's_sign": {"agree": 7, "disagree": 0}, "on_each_pair's_order": {"agree": 20, "disagree": 0, "too_close_to_tell": 1}, "mean_difference": 0.0486, "mean_absolute_difference_as_percent_of_the_mean_size": 6.2, "mean_absolute_difference_in_changes_between_members_as_percent_of_their_mean_size": 16.1}}}]}